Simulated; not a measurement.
{"series": "Core levels after adsorption of BCl3 on NHx-ended silicon nitride", "what_changes": "its form and face", "about": "These values are gathered from the members' own records, and the series may have further members that aren't given here. A pair of members is compared in the methods that have both. The methods disagree on it if two put it in opposite orders, each by more than any stated margin, and it's otherwise too close to tell if one is within that margin. Signs are counted likewise. A percentage is null where the mean size is within the margin. Agreement between methods doesn't show that they're right.", "quantities": [{"quantity": "B 1s binding energy from the clean face's vacuum level, in eV", "methods_and_checks": ["Plane-wave PAW DFT in VASP 6.6.1, as the difference of total energies with and without a core hole, corrected on a surface for the hole's periodic images. Each functional takes the same structure, which r²SCAN+rVV10 in our DFT code relaxed, mostly from a learned potential's proposal. Each element's binding energies are tied to one measured line, so the functionals' agreement on their size shows little, and it's their changes between members that test them. The runs have a frozen core, and on our test molecules r²SCAN's 2p shifts of Al, Si, P and S were on average 6 to 7% larger than all-electron PySCF's, by up to 0.6 eV, and some metals' were off by as large a share or more. A small shift whose initial- and final-state parts nearly cancel can be off by a larger one. A member with unlike atoms of an element gives the sort that its note names. Unless the quantity names an element, that atom can be of another element from one member to the next, as the one that binds comes first. Outside metals each face has its own zero, its vacuum level, so a change of binding energy between faces includes that of their potentials, and spectra wouldn't show it as it stands. Members can differ in their site and coverage, and their own records have the known errors."], "members": [{"member": "β-Si₃N₄(0001) with 6.0 NH₂ and 6.0 NH per nm²", "note": "1s of B in BCl3, bonded to 3 Cl, and to N of the surface; its sort is unchecked against measurements", "r²SCAN": 196.57, "HSE06": 196.46, "PBEsol": 196.6}, {"member": "β-Si₃N₄(10-10) with 4.5 NH₂ and 4.5 NH per nm²", "note": "1s of B in BCl3, bonded to 3 Cl, and to N of the surface; its sort is unchecked against measurements", "r²SCAN": 197.09, "HSE06": 197.0, "PBEsol": 197.12}, {"member": "amorphous Si₃N₄ with 4.3 NH₂ and 4.3 NH per nm²", "note": "1s of B in BCl3, bonded to 3 Cl, and to N of the surface; its sort is unchecked against measurements", "r²SCAN": 196.33, "HSE06": 196.23, "PBEsol": 196.37}], "agreement": {"margin": 0.1, "all methods": {"on_each_member's_sign": {"agree": 3, "disagree": 0}, "on_each_pair's_order": {"agree": 3, "disagree": 0}}, "HSE06 against r²SCAN": {"on_each_member's_sign": {"agree": 3, "disagree": 0}, "on_each_pair's_order": {"agree": 3, "disagree": 0}, "mean_difference": -0.1, "mean_absolute_difference_as_percent_of_the_mean_size": 0.1, "mean_absolute_difference_in_changes_between_members_as_percent_of_their_mean_size": 2.6}, "PBEsol against r²SCAN": {"on_each_member's_sign": {"agree": 3, "disagree": 0}, "on_each_pair's_order": {"agree": 3, "disagree": 0}, "mean_difference": 0.0333, "mean_absolute_difference_as_percent_of_the_mean_size": 0.0, "mean_absolute_difference_in_changes_between_members_as_percent_of_their_mean_size": 1.3}}}, {"quantity": "shift from free BCl3's B bonded to 3 Cl, in eV", "methods_and_checks": ["Plane-wave PAW DFT in VASP 6.6.1, as the difference of total energies with and without a core hole, corrected on a surface for the hole's periodic images. Each functional takes the same structure, which r²SCAN+rVV10 in our DFT code relaxed, mostly from a learned potential's proposal. Each element's binding energies are tied to one measured line, so the functionals' agreement on their size shows little, and it's their changes between members that test them. The runs have a frozen core, and on our test molecules r²SCAN's 2p shifts of Al, Si, P and S were on average 6 to 7% larger than all-electron PySCF's, by up to 0.6 eV, and some metals' were off by as large a share or more. A small shift whose initial- and final-state parts nearly cancel can be off by a larger one. A member with unlike atoms of an element gives the sort that its note names. Unless the quantity names an element, that atom can be of another element from one member to the next, as the one that binds comes first. Outside metals each face has its own zero, its vacuum level, so a change of binding energy between faces includes that of their potentials, and spectra wouldn't show it as it stands. Members can differ in their site and coverage, and their own records have the known errors."], "members": [{"member": "β-Si₃N₄(0001) with 6.0 NH₂ and 6.0 NH per nm²", "note": "1s of B in BCl3, bonded to 3 Cl, and to N of the surface; counted from free BCl3's B bonded to 3 Cl; its sort is unchecked against measurements", "r²SCAN": -3.41, "HSE06": -3.52, "PBEsol": -3.38}, {"member": "β-Si₃N₄(10-10) with 4.5 NH₂ and 4.5 NH per nm²", "note": "1s of B in BCl3, bonded to 3 Cl, and to N of the surface; counted from free BCl3's B bonded to 3 Cl; its sort is unchecked against measurements", "r²SCAN": -2.89, "HSE06": -2.98, "PBEsol": -2.86}, {"member": "amorphous Si₃N₄ with 4.3 NH₂ and 4.3 NH per nm²", "note": "1s of B in BCl3, bonded to 3 Cl, and to N of the surface; counted from free BCl3's B bonded to 3 Cl; its sort is unchecked against measurements", "r²SCAN": -3.65, "HSE06": -3.75, "PBEsol": -3.61}], "agreement": {"margin": 0.1, "all methods": {"on_each_member's_sign": {"agree": 3, "disagree": 0}, "on_each_pair's_order": {"agree": 3, "disagree": 0}}, "HSE06 against r²SCAN": {"on_each_member's_sign": {"agree": 3, "disagree": 0}, "on_each_pair's_order": {"agree": 3, "disagree": 0}, "mean_difference": -0.1, "mean_absolute_difference_as_percent_of_the_mean_size": 3.0, "mean_absolute_difference_in_changes_between_members_as_percent_of_their_mean_size": 2.6}, "PBEsol against r²SCAN": {"on_each_member's_sign": {"agree": 3, "disagree": 0}, "on_each_pair's_order": {"agree": 3, "disagree": 0}, "mean_difference": 0.0333, "mean_absolute_difference_as_percent_of_the_mean_size": 1.0, "mean_absolute_difference_in_changes_between_members_as_percent_of_their_mean_size": 1.3}}}, {"quantity": "Cl 2p3/2 binding energy from the clean face's vacuum level, in eV", "methods_and_checks": ["Plane-wave PAW DFT in VASP 6.6.1, as the difference of total energies with and without a core hole, corrected on a surface for the hole's periodic images. Each functional takes the same structure, which r²SCAN+rVV10 in our DFT code relaxed, mostly from a learned potential's proposal. Each element's binding energies are tied to one measured line, so the functionals' agreement on their size shows little, and it's their changes between members that test them. The runs have a frozen core, and on our test molecules r²SCAN's 2p shifts of Al, Si, P and S were on average 6 to 7% larger than all-electron PySCF's, by up to 0.6 eV, and some metals' were off by as large a share or more. A small shift whose initial- and final-state parts nearly cancel can be off by a larger one. A member with unlike atoms of an element gives the sort that its note names. Unless the quantity names an element, that atom can be of another element from one member to the next, as the one that binds comes first. Outside metals each face has its own zero, its vacuum level, so a change of binding energy between faces includes that of their potentials, and spectra wouldn't show it as it stands. Members can differ in their site and coverage, and their own records have the known errors."], "members": [{"member": "β-Si₃N₄(0001) with 6.0 NH₂ and 6.0 NH per nm²", "note": "2p3/2 of Cl in BCl3, bonded to B; its sort is unchecked against measurements", "r²SCAN": 203.12, "HSE06": 203.09, "PBEsol": 203.14}, {"member": "β-Si₃N₄(10-10) with 4.5 NH₂ and 4.5 NH per nm²", "note": "2p3/2 of Cl in BCl3, bonded to B; its sort is unchecked against measurements", "r²SCAN": 203.62, "HSE06": 203.61, "PBEsol": 203.65}, {"member": "amorphous Si₃N₄ with 4.3 NH₂ and 4.3 NH per nm²", "note": "2p3/2 of Cl in BCl3, bonded to B; its sort is unchecked against measurements", "r²SCAN": 202.86, "HSE06": 202.84, "PBEsol": 202.89}], "agreement": {"margin": 0.1, "all methods": {"on_each_member's_sign": {"agree": 3, "disagree": 0}, "on_each_pair's_order": {"agree": 3, "disagree": 0}}, "HSE06 against r²SCAN": {"on_each_member's_sign": {"agree": 3, "disagree": 0}, "on_each_pair's_order": {"agree": 3, "disagree": 0}, "mean_difference": -0.02, "mean_absolute_difference_as_percent_of_the_mean_size": 0.0, "mean_absolute_difference_in_changes_between_members_as_percent_of_their_mean_size": 2.6}, "PBEsol against r²SCAN": {"on_each_member's_sign": {"agree": 3, "disagree": 0}, "on_each_pair's_order": {"agree": 3, "disagree": 0}, "mean_difference": 0.0267, "mean_absolute_difference_as_percent_of_the_mean_size": 0.0, "mean_absolute_difference_in_changes_between_members_as_percent_of_their_mean_size": 1.3}}}, {"quantity": "shift from free BCl3's Cl bonded to B, in eV", "methods_and_checks": ["Plane-wave PAW DFT in VASP 6.6.1, as the difference of total energies with and without a core hole, corrected on a surface for the hole's periodic images. Each functional takes the same structure, which r²SCAN+rVV10 in our DFT code relaxed, mostly from a learned potential's proposal. Each element's binding energies are tied to one measured line, so the functionals' agreement on their size shows little, and it's their changes between members that test them. The runs have a frozen core, and on our test molecules r²SCAN's 2p shifts of Al, Si, P and S were on average 6 to 7% larger than all-electron PySCF's, by up to 0.6 eV, and some metals' were off by as large a share or more. A small shift whose initial- and final-state parts nearly cancel can be off by a larger one. A member with unlike atoms of an element gives the sort that its note names. Unless the quantity names an element, that atom can be of another element from one member to the next, as the one that binds comes first. Outside metals each face has its own zero, its vacuum level, so a change of binding energy between faces includes that of their potentials, and spectra wouldn't show it as it stands. Members can differ in their site and coverage, and their own records have the known errors."], "members": [{"member": "β-Si₃N₄(0001) with 6.0 NH₂ and 6.0 NH per nm²", "note": "2p3/2 of Cl in BCl3, bonded to B; counted from free BCl3's Cl bonded to B; its sort is unchecked against measurements", "r²SCAN": -3.76, "HSE06": -3.8, "PBEsol": -3.73}, {"member": "β-Si₃N₄(10-10) with 4.5 NH₂ and 4.5 NH per nm²", "note": "2p3/2 of Cl in BCl3, bonded to B; counted from free BCl3's Cl bonded to B; its sort is unchecked against measurements", "r²SCAN": -3.25, "HSE06": -3.28, "PBEsol": -3.22}, {"member": "amorphous Si₃N₄ with 4.3 NH₂ and 4.3 NH per nm²", "note": "2p3/2 of Cl in BCl3, bonded to B; counted from free BCl3's Cl bonded to B; its sort is unchecked against measurements", "r²SCAN": -4.02, "HSE06": -4.05, "PBEsol": -3.97}], "agreement": {"margin": 0.1, "all methods": {"on_each_member's_sign": {"agree": 3, "disagree": 0}, "on_each_pair's_order": {"agree": 3, "disagree": 0}}, "HSE06 against r²SCAN": {"on_each_member's_sign": {"agree": 3, "disagree": 0}, "on_each_pair's_order": {"agree": 3, "disagree": 0}, "mean_difference": -0.0333, "mean_absolute_difference_as_percent_of_the_mean_size": 0.9, "mean_absolute_difference_in_changes_between_members_as_percent_of_their_mean_size": 1.3}, "PBEsol against r²SCAN": {"on_each_member's_sign": {"agree": 3, "disagree": 0}, "on_each_pair's_order": {"agree": 3, "disagree": 0}, "mean_difference": 0.0367, "mean_absolute_difference_as_percent_of_the_mean_size": 1.0, "mean_absolute_difference_in_changes_between_members_as_percent_of_their_mean_size": 2.6}}}, {"quantity": "shift from the substrate's own line, of a surface atom that the species has changed, in eV", "methods_and_checks": ["Plane-wave PAW DFT in VASP 6.6.1, as the difference of total energies with and without a core hole, corrected on a surface for the hole's periodic images. Each functional takes the same structure, which r²SCAN+rVV10 in our DFT code relaxed, mostly from a learned potential's proposal. Each element's binding energies are tied to one measured line, so the functionals' agreement on their size shows little, and it's their changes between members that test them. The runs have a frozen core, and on our test molecules r²SCAN's 2p shifts of Al, Si, P and S were on average 6 to 7% larger than all-electron PySCF's, by up to 0.6 eV, and some metals' were off by as large a share or more. A small shift whose initial- and final-state parts nearly cancel can be off by a larger one. A member with unlike atoms of an element gives the sort that its note names. Unless the quantity names an element, that atom can be of another element from one member to the next, as the one that binds comes first. Outside metals each face has its own zero, its vacuum level, so a change of binding energy between faces includes that of their potentials, and spectra wouldn't show it as it stands. Members can differ in their site and coverage, and their own records have the known errors."], "members": [{"member": "β-Si₃N₄(0001) with 6.0 NH₂ and 6.0 NH per nm²", "note": "1s of surface N bonded to 2 H and Si, and to B of the species; its sort is unchecked against measurements", "r²SCAN": 3.07, "HSE06": 3.12, "PBEsol": 2.88}, {"member": "β-Si₃N₄(10-10) with 4.5 NH₂ and 4.5 NH per nm²", "note": "1s of surface N bonded to 2 H and Si, and to B of the species; its sort is unchecked against measurements", "r²SCAN": 2.43, "HSE06": 2.46, "PBEsol": 2.28}, {"member": "amorphous Si₃N₄ with 4.3 NH₂ and 4.3 NH per nm²", "note": "1s of surface N bonded to H and 2 Si, and to B of the species; its sort is unchecked against measurements", "r²SCAN": 1.68, "HSE06": 1.7, "PBEsol": 1.58}], "agreement": {"margin": 0.1, "all methods": {"on_each_member's_sign": {"agree": 3, "disagree": 0}, "on_each_pair's_order": {"agree": 3, "disagree": 0}}, "HSE06 against r²SCAN": {"on_each_member's_sign": {"agree": 3, "disagree": 0}, "on_each_pair's_order": {"agree": 3, "disagree": 0}, "mean_difference": 0.0333, "mean_absolute_difference_as_percent_of_the_mean_size": 1.4, "mean_absolute_difference_in_changes_between_members_as_percent_of_their_mean_size": 2.2}, "PBEsol against r²SCAN": {"on_each_member's_sign": {"agree": 3, "disagree": 0}, "on_each_pair's_order": {"agree": 3, "disagree": 0}, "mean_difference": -0.147, "mean_absolute_difference_as_percent_of_the_mean_size": 6.1, "mean_absolute_difference_in_changes_between_members_as_percent_of_their_mean_size": 6.5}}}]}